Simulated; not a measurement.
{"formula": "Rh2HfAl", "space_group": "Fm-3m", "property": "plasma frequency and Fermi velocity", "method": {"name": "r²SCAN", "program": "The DFT code and BoltzTraP2 26.3.1", "known_error": "In our tests on 28 metals, its plasma frequencies missed the measured ones by 13% in the median and were mostly too high, most of all in the magnets Fe and FeSn, at 1.7 and 2.6 times the measured."}, "notes": ["BoltzTraP2 interpolated the bands from 120 irreducible k-points. The sums over the Fermi surface are at 300 K, without spin–orbit coupling. The plasma frequency is Drude's, unscreened. All electrons are taken to have one mean free path λ, which isn't calculated. Correlations that make electrons heavier are left out.", "These are the figures of the magnetic order that is given, and can change much with that order."], "caution": "The crystal's structure or ground state is in some doubt; see the notes after the results.", "values": {"plasma_frequency_eV": 4.65, "rms_fermi_velocity_1e5_m_per_s": 4.25, "resistivity_times_mean_free_path_1e-16_ohm_m2": 10.7, "spin_polarisation_of_current_percent": 15}, "structure": {"cell": {"a": 6.262}, "sites": [["Rh", "8c", 0.25, 0.25, 0.25], ["Hf", "4a", 0, 0, 0], ["Al", "4b", 0.5, 0.5, 0.5]], "relaxed_in": "r²SCAN", "starting_structure": "a calculated one from the Materials Project"}, "ground_state": {"method": "r²SCAN", "program": "dft", "energy_above_hull_meV_per_atom": 20, "magnetic_order": "ferromagnetic", "kind_of_order_is_decided_in_this_method": false}, "notes_on_the_results": {"notes": ["The mean plasma frequency is 3.53 eV for the majority spin and 3.03 eV for the minority spin, which add in squares. In these sums the two spins have 0.40 and 0.30 states per eV and atom, with root-mean-square velocities of 4.28 and 4.21 × 10⁵ m/s. With one relaxation time, the current's spin polarisation is 15%, in favour of the majority spin.", "The remaining notes are on the crystal's structure and ground state.", "The crystal lies 20 meV per atom above another structure of this formula, one from OQMD in space group I4/mmm.", "The magnetic order is undecided, since the lowest states are too close to rank with confidence. DFT often gives a metal weak moments that the real one lacks, so this one's may not be real.", "The moments vanish in a run with spin–orbit coupling, so the magnetic order that is given may exist only without it."]}, "run_times": {"this_property": ["r²SCAN single point with band energies, 2 runs (4 atoms, 15×15×15 k-mesh, spin-polarised): 15 s (bands at 56 k-points) and 18 s (bands at 120 k-points) on 4 vCPUs (AMD EPYC).", "r²SCAN single point with band energies (4 atoms, 15×15×15 k-mesh, bands at 320 k-points, spin-polarised): 10 s on 16 vCPUs (AMD EPYC).", "BoltzTraP2, band interpolation and Boltzmann transport, 2 runs (4 atoms, 6 bands): 10 s (120 irreducible k-points) and 12 s (56 irreducible k-points) on 4 vCPUs (AMD EPYC).", "Together these used 6.3 vCPU-minutes."]}}